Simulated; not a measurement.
{"material": "amorphous SiO₂/largely crystalline HfO₂ with an oxide layer of 75% Rb and 25% Mg", "family": "dipole layers between amorphous silica and largely crystalline hafnia", "design": {"dopant": "Rb", "codopant": "Mg", "share": 25}, "added_cations_1e14_per_cm2": {"Mg": 1.81, "Rb": 5.44}, "method": "Learned potentials made this structure. NEP89 quenched the two films, and PET-MAD relaxed them, and then, with every mass set to 25 u, melted the middle of the stack at 5000 K, held it at 3200 K for 4.5 ps, cooled it to 1400 K in 9 ps and then to 100 K, and relaxed it. r²SCAN at 500 eV (PAW, Γ point, dipole correction) then relaxed it for up to 12 steps, towards 0.12 eV/Å. Atoms tagged 0 stayed where the potentials put them, and those tagged 2 moved as one body. The undoped stacks' and crystalline oxides' values were calculated beforehand in the DFT code, with the same PAW files. A threshold shift is the vacuum step of a blank, which is the same stack with a layer of HfO₂, less this stack's.", "check_against_measurements": "This method missed its check: for six elements, differences between mean shifts were 0.32 V off, where 0.25 was allowed and predicting no change gives 0.44. That supports a large change's direction, and not its size. The other quantities are unchecked. No measured shift was compared for Rb.", "limits": "There is no silicon channel, gate metal or fixed charge, and the layer was put at the interface by hand. The potentials have no explicit long-range electrostatics. PET-MAD's energies favour large dipoles more than r²SCAN's do, so it probably exaggerates differences between layers. The slab's free faces can set its gap. The melt's height is fixed by an assumed volume for each oxide, which the added thickness mostly repeats.", "note": "This is one small glass. Its step scatters from glass to glass by 0.6 to 1.2 V, depending on the layer, so only the mean of many is a prediction. A state's shares are as the DFT code divides it among the atoms, and another division would give other shares.", "zero_of_the_shifts": "The blank only adds HfO₂ to HfO₂, which should shift nothing, yet its vacuum step lies 0.26 ± 0.05 V from that of the stack with no layer, for an unknown cause. So the zero of these shifts is unsure by about that much, and those from the blank were mostly more negative than the measured ones.", "threshold_shift_of_all_cells_V": {"mean": -1.719, "standard_error": 0.12, "cells": 122, "mean_from_the_stack_with_no_layer": -1.463}, "r2SCAN": {"vacuum_step_hafnia_less_silica_eV": 1.044, "slab_gap_eV": 3.13, "highest_filled_state_shares": {"O": 0.96, "Si": 0.0, "Hf": 0.04, "Mg": 0.0, "Rb": 0.0}, "lowest_empty_state_shares": {"O": 0.66, "Si": 0.3, "Hf": 0.0, "Mg": 0.01, "Rb": 0.03}, "threshold_shift_V": -2.594, "largest_force_left_eV_per_angstrom": 0.112, "dopants": {"Mg": {"effective_coordination_number": 3.9, "oxygen_bond_angstrom": 1.972, "share_of_its_oxygens_on_Si": 0.38, "share_of_its_oxygens_on_Hf": 0.62}, "Rb": {"effective_coordination_number": 5.61, "oxygen_bond_angstrom": 2.939, "share_of_its_oxygens_on_Si": 0.61, "share_of_its_oxygens_on_Hf": 0.5}}, "Si_O_Si_bridges": 43, "oxygens_on_one_Si": 10, "O_O_bonds": 0}, "structure_from_the_learned_potentials": {"cell_angstrom": [10.5, 10.5, 29.0], "elements": "O O Si O O O O O O O Si O O O Si Si O O Si Si O O Si Si O O Si O Si Si O Si Si Si Si Si O Si Si O Si O Si O O O O O Si O O O O O O Si O O O O O O O Si O O Si O O O O O Hf O O Hf O O O O O Hf Hf Hf O Hf O O O O Hf O O O Hf O O Hf Hf O O O O O O O Hf O O O Hf Hf Hf O O O O O O O O Hf O O O Hf Hf Hf O Hf O Hf O O Hf O O O O Hf Hf Hf O O O Mg Rb Rb Rb O O Rb Rb O Mg O Rb", "tags": "0101110100101101000010010111110001110000000001010000111101111101111110002112122122111122222122111122112112122111211221212211211212222112112212211111111111111", "positions_angstrom": [[8.918, 8.432, 8.301], [3.298, 0.312, 12.197], [9.775, 1.052, 7.068], [7.63, 9.854, 10.041], [9.693, 8.32, 10.876], [5.55, 0.646, 11.004], [4.837, 8.443, 7.899], [1.904, 5.382, 13.518], [6.283, 1.078, 8.515], [0.777, 1.049, 6.48], [6.144, 8.028, 13.058], [5.702, 6.305, 5.471], [0.886, 0.838, 11.246], [4.45, 6.693, 9.818], [7.134, 6.383, 6.343], [1.992, 1.287, 12.398], [3.78, 4.45, 5.216], [2.109, 9.531, 5.355], [1.842, 8.138, 6.197], [5.511, 2.351, 7.869], [10.04, 4.742, 14.384], [2.535, 3.349, 7.17], [4.111, 5.93, 5.867], [8.547, 3.422, 10.35], [6.579, 3.515, 7.647], [9.932, 2.139, 15.343], [0.32, 1.625, 9.938], [3.84, 5.043, 11.975], [0.64, 5.913, 14.458], [8.471, 8.437, 9.864], [4.159, 5.885, 7.491], [8.142, 3.76, 7.369], [2.794, 3.078, 8.739], [0.946, 1.587, 15.279], [4.233, 5.168, 10.426], [3.034, 4.261, 13.175], [8.94, 2.442, 6.768], [2.239, 0.499, 6.053], [9.228, 8.556, 6.711], [8.087, 7.658, 5.941], [5.133, 6.892, 8.334], [8.111, 5.044, 6.344], [3.501, 2.99, 5.905], [4.367, 2.756, 8.938], [4.866, 2.257, 6.395], [10.067, 2.91, 10.609], [2.849, 6.98, 5.548], [8.182, 4.694, 11.316], [3.508, 9.333, 8.229], [3.264, 0.193, 7.335], [6.653, 6.576, 7.885], [2.259, 8.384, 7.766], [7.525, 7.098, 10.176], [4.005, 3.948, 14.429], [1.322, 0.941, 13.81], [4.368, 10.039, 11.223], [0.204, 7.961, 6.253], [2.918, 4.479, 9.658], [7.634, 2.09, 10.507], [6.444, 6.484, 12.404], [5.077, 8.8, 11.97], [1.478, 0.514, 16.325], [8.663, 4.085, 8.88], [6.827, 0.748, 10.01], [3.603, 9.713, 9.81], [5.854, 4.802, 10.372], [6.989, 5.826, 11.033], [1.703, 2.09, 9.262], [5.452, 7.947, 14.465], [9.102, 10.183, 6.458], [2.8, 1.732, 5.123], [9.939, 0.973, 8.687], [10.264, 7.89, 23.451], [5.163, 2.529, 19.514], [8.369, 2.697, 19.599], [6.764, 2.642, 23.453], [8.5, 9.94, 20.243], [1.517, 3.935, 23.825], [3.264, 1.167, 22.063], [4.935, 10.37, 20.208], [10.262, 9.141, 21.867], [3.264, 2.641, 23.451], [6.708, 3.817, 19.81], [10.306, 9.008, 19.729], [1.49, 2.458, 20.036], [10.288, 4.029, 16.317], [8.514, 1.496, 23.877], [3.264, 6.418, 22.065], [6.765, 6.417, 22.065], [8.512, 9.185, 23.825], [8.514, 5.305, 22.352], [5.08, 2.041, 16.527], [10.265, 6.419, 22.061], [1.513, 1.494, 23.875], [4.774, 0.925, 18.317], [7.626, 7.782, 18.51], [1.733, 5.068, 20.117], [10.235, 3.472, 19.724], [3.264, 7.891, 23.452], [5.014, 1.495, 23.877], [3.2, 10.155, 18.216], [1.772, 3.007, 15.608], [10.263, 1.168, 22.064], [1.464, 10.28, 20.191], [10.441, 4.899, 18.3], [5.014, 6.745, 23.877], [3.6, 3.357, 16.414], [6.763, 9.14, 21.869], [10.263, 3.892, 21.871], [3.197, 7.33, 18.16], [6.678, 9.123, 19.637], [1.377, 0.94, 18.402], [6.765, 7.89, 23.452], [10.334, 10.163, 18.176], [8.579, 4.974, 16.635], [5.01, 3.936, 23.826], [8.51, 3.937, 23.827], [3.032, 2.24, 18.074], [6.764, 1.168, 22.065], [3.5, 4.715, 17.913], [8.516, 6.744, 23.877], [5.014, 0.054, 22.352], [10.183, 7.389, 18.402], [1.537, 7.761, 20.021], [3.264, 3.891, 21.867], [3.238, 3.614, 19.738], [8.508, 6.017, 18.36], [1.513, 0.055, 22.35], [4.867, 4.959, 20.294], [5.014, 5.305, 22.353], [5.013, 9.185, 23.825], [8.512, 0.056, 22.352], [6.764, 3.89, 21.869], [1.065, 5.849, 16.075], [3.322, 8.785, 19.727], [1.512, 9.185, 23.823], [0.086, 2.491, 17.905], [8.554, 5.173, 20.209], [3.264, 9.139, 21.868], [10.264, 2.641, 23.453], [1.477, 6.372, 18.542], [1.513, 5.305, 22.353], [1.513, 6.745, 23.877], [6.3, 10.223, 17.978], [6.582, 5.162, 18.345], [9.389, 8.255, 12.744], [9.08, 8.687, 16.118], [8.259, 1.316, 17.312], [6.812, 4.939, 14.67], [2.44, 2.869, 12.446], [5.112, 7.821, 19.798], [0.662, 5.889, 10.864], [2.997, 8.58, 15.624], [7.594, 8.772, 13.118], [4.854, 6.19, 18.703], [0.133, 7.349, 13.905], [5.886, 0.568, 14.244]]}, "structure_after_r2SCAN": {"cell_angstrom": [10.5, 10.5, 29.0], "elements": "O O Si O O O O O O O Si O O O Si Si O O Si Si O O Si Si O O Si O Si Si O Si Si Si Si Si O Si Si O Si O Si O O O O O Si O O O O O O Si O O O O O O O Si O O Si O O O O O Hf O O Hf O O O O O Hf Hf Hf O Hf O O O O Hf O O O Hf O O Hf Hf O O O O O O O Hf O O O Hf Hf Hf O O O O O O O O Hf O O O Hf Hf Hf O Hf O Hf O O Hf O O O O Hf Hf Hf O O O Mg Rb Rb Rb O O Rb Rb O Mg O Rb", "tags": "0101110100101101000010010111110001110000000001010000111101111101111110002112122122111122222122111122112112122111211221212211211212222112112212211111111111111", "positions_angstrom": [[8.918, 8.432, 8.301], [3.219, 0.206, 12.17], [9.775, 1.052, 7.068], [7.59, 9.846, 10.018], [9.645, 8.312, 10.879], [5.497, 0.632, 10.982], [4.837, 8.443, 7.899], [1.575, 5.094, 13.418], [6.283, 1.078, 8.515], [0.777, 1.049, 6.48], [6.055, 8.025, 13.003], [5.702, 6.305, 5.471], [0.842, 0.615, 11.036], [4.429, 6.662, 9.816], [7.134, 6.383, 6.343], [1.817, 1.053, 12.283], [3.78, 4.45, 5.216], [2.109, 9.531, 5.355], [1.842, 8.138, 6.197], [5.511, 2.351, 7.869], [9.644, 4.283, 14.024], [2.535, 3.349, 7.17], [4.111, 5.93, 5.867], [8.54, 3.412, 10.364], [6.579, 3.515, 7.647], [9.298, 1.593, 14.865], [0.306, 1.612, 9.906], [3.664, 4.88, 11.991], [0.185, 5.47, 14.293], [8.428, 8.425, 9.87], [4.159, 5.885, 7.491], [8.142, 3.76, 7.369], [2.794, 3.078, 8.739], [0.321, 1.055, 14.968], [4.174, 5.145, 10.472], [2.723, 4.005, 13.07], [8.94, 2.442, 6.768], [2.239, 0.499, 6.053], [9.228, 8.556, 6.711], [8.087, 7.658, 5.941], [5.133, 6.892, 8.334], [8.111, 5.044, 6.344], [3.501, 2.99, 5.905], [4.367, 2.756, 8.938], [4.866, 2.257, 6.395], [10.05, 2.866, 10.622], [2.849, 6.98, 5.548], [8.161, 4.701, 11.282], [3.508, 9.333, 8.229], [3.264, 0.193, 7.335], [6.653, 6.576, 7.885], [2.259, 8.384, 7.766], [7.461, 7.094, 10.191], [3.562, 3.552, 14.361], [0.985, 0.55, 13.539], [4.324, 10.008, 11.198], [0.204, 7.961, 6.253], [2.896, 4.488, 9.619], [7.596, 2.095, 10.499], [6.364, 6.452, 12.428], [5.034, 8.741, 11.86], [0.684, -0.122, 15.963], [8.663, 4.085, 8.88], [6.8, 0.745, 10.019], [3.558, 9.707, 9.789], [5.789, 4.778, 10.446], [6.946, 5.807, 11.071], [1.673, 2.125, 9.24], [5.306, 7.965, 14.38], [9.102, 10.183, 6.458], [2.8, 1.732, 5.123], [9.939, 0.973, 8.687], [9.426, 7.062, 23.114], [4.359, 1.745, 19.227], [7.577, 1.935, 19.203], [5.926, 1.814, 23.117], [7.672, 9.104, 19.885], [0.679, 3.107, 23.488], [2.426, 0.339, 21.727], [4.105, 9.578, 19.865], [9.424, 8.313, 21.531], [2.426, 1.812, 23.115], [5.906, 3.022, 19.473], [9.502, 8.267, 19.398], [0.652, 1.661, 19.688], [9.558, 3.451, 15.924], [7.676, 0.668, 23.541], [2.426, 5.59, 21.729], [5.927, 5.589, 21.728], [7.675, 8.357, 23.489], [7.676, 4.476, 22.016], [4.37, 1.311, 16.264], [9.427, 5.591, 21.725], [0.675, 0.666, 23.539], [3.999, 0.154, 18.017], [6.663, 6.937, 18.11], [0.871, 4.262, 19.754], [9.442, 2.729, 19.355], [2.426, 7.063, 23.116], [4.176, 0.666, 23.54], [2.387, 9.425, 17.868], [1.136, 2.451, 15.351], [9.426, 0.34, 21.728], [0.665, 9.504, 19.848], [9.593, 4.187, 17.931], [4.177, 5.916, 23.541], [2.947, 2.675, 16.205], [5.925, 8.312, 21.532], [9.425, 3.064, 21.534], [2.387, 6.607, 17.818], [5.842, 8.324, 19.306], [0.582, 0.206, 18.066], [5.928, 7.062, 23.116], [9.531, 9.448, 17.839], [7.828, 4.362, 16.157], [4.172, 3.107, 23.489], [7.673, 3.109, 23.491], [2.264, 1.505, 17.759], [5.926, 0.34, 21.729], [2.73, 4.002, 17.66], [7.678, 5.916, 23.541], [4.176, -0.774, 22.016], [9.297, 6.652, 18.111], [0.711, 6.995, 19.679], [2.426, 3.063, 21.531], [2.419, 2.838, 19.438], [7.665, 5.243, 18.006], [0.675, -0.773, 22.013], [4.065, 4.167, 19.966], [4.176, 4.477, 22.016], [4.175, 8.357, 23.489], [7.675, -0.772, 22.016], [5.926, 3.062, 21.533], [0.422, 5.286, 15.924], [2.486, 8.034, 19.39], [0.674, 8.357, 23.487], [-0.673, 1.809, 17.506], [7.698, 4.399, 19.856], [2.426, 8.311, 21.532], [9.426, 1.813, 23.117], [0.653, 5.646, 18.204], [0.675, 4.477, 22.016], [0.675, 5.916, 23.541], [5.544, 9.483, 17.681], [5.764, 4.317, 17.94], [9.294, 8.219, 12.75], [8.116, 7.997, 15.91], [7.526, 0.596, 16.941], [5.621, 5.27, 14.955], [2.171, 2.654, 12.276], [4.261, 7.048, 19.513], [0.587, 5.923, 10.781], [2.48, 8.173, 15.357], [7.492, 8.764, 13.045], [4.053, 5.431, 18.44], [-0.226, 6.953, 13.79], [5.89, 0.798, 13.974]]}, "run_times": ["melt and quench of 2 cells with the learned potential PET-MAD, 64 runs (157 atoms): 2,213 to 6,063 s each on 4 vCPUs (AMD EPYC, Intel Xeon).", "r²SCAN relaxation, 122 runs (157 atoms): 121 to 1,077 s each on 16 vCPUs (AMD EPYC, Intel Xeon).", "HSE06 single point, 4 runs (157 atoms): 434 to 821 s each on 16 vCPUs (AMD EPYC, Intel Xeon)."]}